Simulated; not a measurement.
{"material": "amorphous SiO₂/largely crystalline HfO₂ with an oxide layer of Tb, at 10.9×10¹⁴ cations/cm²", "family": "thinner and thicker dipole layers between amorphous silica and largely crystalline hafnia", "design": {"dopant": "Tb", "codopant": null, "share": 50, "cations": 12}, "added_cations_1e14_per_cm2": {"Tb": 10.88}, "method": "Learned potentials made this structure. NEP89 quenched the two films, and PET-MAD relaxed them, and then, with every mass set to 25 u, melted the middle of the stack at 5000 K, held it at 3200 K for 4.5 ps, cooled it to 1400 K in 9 ps and then to 100 K, and relaxed it. r²SCAN in our DFT code at 500 eV (PAW, Γ point, dipole correction) then relaxed it for up to 12 steps, towards 0.12 eV/Å. Atoms tagged 0 stayed where the potentials put them, and those tagged 2 moved as one body. The undoped stacks' and crystalline oxides' values were calculated beforehand in our DFT code, with the same PAW files. A threshold shift is the vacuum step of a blank, which is the same stack with a layer of HfO₂, less this stack's. The learned potential is poor for open 4f shells, so it melted Y in place of Tb, and only the DFT relaxation tells the two apart. There Tb is trivalent, with its 4f electrons held in the core, so their levels are left out of the gap. The blank's layer has as many cations as this one. What HSE06 adds to the blank is taken from a blank with eight. No cell was tested for whether bonds still join the silica to the hafnia.", "check_against_measurements": "At this dose the method failed its check. With La, Al and Y, mean shifts from the blank were 0.37 V off, where predicting no shift gives 0.29, though the three came out in the measured order. From the stack with no layer, which wasn't the check's zero, they were 0.20 V off. The measured values were interpolated or scaled from other doses, and the other elements and quantities are unchecked at this one. No measured shift was compared for Tb.", "limits": "There is no silicon channel, gate metal or fixed charge, and the layer was put at the interface by hand. The potentials have no explicit long-range electrostatics. PET-MAD's energies favour large dipoles more than r²SCAN's do, so it probably exaggerates differences between layers. The slab's free faces can set its gap. The melt's height is fixed by an assumed volume for each oxide, which the added thickness mostly repeats.", "note": "This is one small glass. Its step scatters from glass to glass by 0.6 to 1.2 V, depending on the layer, so only the mean of many is a prediction. A state's shares are as our DFT code divides it among the atoms, and another division would give other shares.", "caution": "Some of these results are doubtful; see the notes after them.", "zero_of_the_shifts": "The blank only adds HfO₂ to HfO₂, which should shift nothing, yet its vacuum step lies 0.41 ± 0.05 V from that of the stack with no layer, for an unknown cause. So the zero of these shifts is unsure by about that much, and those from the blank were mostly more negative than the measured ones.", "threshold_shift_of_all_cells_V": {"mean": -0.633, "standard_error": 0.089, "cells": 128, "mean_from_the_stack_with_no_layer": -0.223}, "r2SCAN": {"vacuum_step_hafnia_less_silica_eV": -1.801, "slab_gap_eV": 3.911, "highest_filled_state_shares": {"Si": 0.0, "O": 0.93, "Hf": 0.01, "Tb": 0.05}, "lowest_empty_state_shares": {"Si": 0.0, "O": 0.39, "Hf": 0.61, "Tb": 0.0}, "threshold_shift_V": 0.347, "largest_force_left_eV_per_angstrom": 0.118, "dopants": {"Tb": {"effective_coordination_number": 5.85, "oxygen_bond_angstrom": 2.281, "share_of_its_oxygens_on_Si": 0.5, "share_of_its_oxygens_on_Hf": 0.54}}, "Si_O_Si_bridges": 38, "oxygens_on_one_Si": 20, "O_O_bonds": 0}, "structure_from_the_learned_potentials": {"cell_angstrom": [10.5, 10.5, 31.0], "elements": "Si O O O O Si O Si O O O O O O O O Si O O O O Si Si O Si Si Si Si O O O O O O O O O Si O O O Si Si O O O Si O Si Si Si Si O O Si O O O O O O O Si Si O O Si Si O Si O O O O O O O Hf O O O O O O Hf Hf Hf Hf Hf Hf Hf O O Hf Hf Hf Hf Hf Hf Hf Hf Hf Hf O O O O O Hf O O O Hf O O Hf O O O O O O O O O O O O O Hf O O Hf O O O O O Hf O O O O O Tb O O Tb O O O Tb O Tb O O Tb Tb O O O O Tb Tb Tb O O O Tb Tb O O O Tb", "tags": "000001100110010111111111100010001000000110111110011101001001010011111110221112121112121112222121111112212212211121221112221222122211222211122112111111111111111111111111111111", "positions_angstrom": [[9.438, 1.567, 7.53], [3.667, 6.087, 7.69], [10.252, 8.343, 5.91], [7.912, 2.169, 7.683], [0.241, 3.894, 8.811], [0.479, 6.626, 14.087], [1.626, 1.352, 15.013], [0.986, 3.529, 7.438], [6.335, 0.138, 7.445], [6.589, 5.457, 11.914], [7.857, 1.288, 11.266], [3.45, 8.221, 9.213], [4.907, 9.695, 5.553], [1.269, 2.158, 10.865], [9.073, 8.654, 8.409], [1.983, 3.668, 12.98], [0.498, 8.866, 11.926], [7.307, 9.386, 13.063], [0.455, 4.79, 11.099], [4.03, 5.97, 12.106], [2.51, 4.037, 15.956], [5.41, 6.278, 11.307], [6.401, 9.705, 14.431], [2.046, 9.058, 12.222], [9.869, 4.775, 9.824], [6.342, 1.71, 7.8], [2.511, 9.424, 8.623], [1.383, 8.343, 6.113], [2.088, 6.53, 13.875], [2.467, 2.821, 7.56], [5.47, 8.047, 7.493], [5.261, 2.635, 6.984], [5.318, 1.726, 11.97], [9.355, 0.16, 6.749], [1.267, 4.969, 6.764], [10.402, 2.577, 6.674], [9.43, 6.233, 9.15], [3.481, 10.419, 5.964], [10.253, 1.352, 8.924], [1.784, 10.348, 9.703], [5.307, 6.429, 9.683], [2.72, 5.62, 6.443], [0.577, 0.23, 15.476], [8.573, 4.118, 10.428], [5.928, 1.823, 9.373], [5.592, 7.87, 11.838], [0.882, 3.393, 11.847], [7.583, 8.795, 6.164], [6.082, 9.27, 6.629], [6.348, 1.177, 10.794], [6.836, 8.878, 11.526], [9.275, 7.743, 9.715], [2.229, 6.995, 5.679], [10.402, 10.432, 11.508], [9.071, 9.065, 6.82], [2.196, 9.582, 5.394], [10.098, 2.827, 12.718], [1.453, 8.596, 7.719], [3.56, 4.339, 5.776], [8.028, 8.101, 10.754], [3.37, 10.364, 7.605], [0.122, 8.06, 10.558], [4.518, 7.212, 8.502], [3.714, 2.834, 6.463], [6.184, 0.78, 14.34], [7.159, 2.933, 13.399], [9.261, 2.279, 16.699], [5.77, 2.15, 13.483], [9.038, 2.319, 15.118], [0.605, 0.834, 10.225], [6.104, 10.039, 10.695], [3.457, 1.497, 5.534], [0.216, 9.924, 23.579], [3.721, 2.15, 23.787], [7.487, 6.51, 20.351], [2.256, 1.062, 18.118], [3.695, 3.626, 19.858], [7.219, 0.678, 25.168], [10.148, 3.606, 16.933], [7.215, 9.924, 23.581], [4.21, 1.122, 20.481], [3.922, 6.188, 19.824], [0.287, 3.744, 19.769], [5.467, 7.085, 25.599], [7.029, 4.834, 21.465], [3.719, 0.676, 25.167], [0.722, 10.254, 18.221], [7.37, 10.092, 21.455], [2.101, 7.351, 20.131], [1.968, 8.515, 24.064], [8.968, 3.268, 24.083], [8.966, 4.642, 25.553], [1.969, 1.828, 25.603], [8.959, 7.796, 19.607], [5.468, 8.515, 24.063], [0.212, 10.144, 21.47], [3.797, 4.823, 21.466], [5.346, 2.418, 19.306], [5.926, 7.365, 16.033], [5.533, 7.475, 20.13], [3.607, 10.039, 21.471], [7.217, 5.934, 25.178], [3.717, 5.935, 25.177], [5.526, 9.01, 21.843], [8.967, 7.084, 25.599], [5.466, 9.889, 25.53], [5.265, 1.02, 17.785], [1.966, 4.642, 25.552], [5.469, 3.267, 24.084], [10.409, 6.401, 20.246], [7.61, 6.805, 15.422], [1.921, 8.69, 21.937], [0.217, 5.934, 25.177], [4.545, 6.073, 15.542], [3.716, 4.675, 23.598], [0.218, 0.678, 25.167], [0.065, 0.936, 19.762], [8.988, 0.814, 21.753], [5.443, 3.563, 21.986], [0.217, 4.676, 23.597], [5.467, 4.643, 25.552], [7.218, 4.676, 23.597], [2.07, 5.999, 21.605], [0.218, 2.153, 23.788], [8.97, 9.887, 25.532], [1.966, 7.084, 25.597], [1.119, 9.467, 16.355], [3.718, 7.398, 23.782], [0.217, 7.398, 23.78], [8.968, 8.514, 24.064], [5.429, 6.135, 21.726], [8.946, 3.911, 21.835], [1.97, 3.267, 24.083], [8.969, 1.827, 25.605], [7.217, 7.398, 23.781], [7.22, 2.152, 23.789], [1.915, 6.478, 18.293], [5.554, 7.207, 17.989], [0.366, 4.811, 21.473], [5.471, 1.827, 25.606], [1.969, 9.889, 25.532], [1.899, 0.69, 21.649], [8.984, 8.744, 21.695], [3.713, 9.923, 23.579], [3.606, 2.033, 16.445], [5.093, 8.748, 14.541], [3.702, 8.692, 19.967], [7.106, 10.478, 18.009], [7.106, 8.937, 19.711], [4.593, 2.772, 14.382], [8.185, 1.958, 17.839], [8.363, 4.5, 12.51], [9.176, 9.397, 18.092], [8.823, 2.363, 20.098], [10.394, 7.909, 13.159], [9.894, 10.19, 14.536], [8.8, 1.133, 13.173], [0.596, 3.463, 14.803], [7.088, 9.394, 15.896], [6.954, 1.014, 20.066], [9.021, 6.824, 17.91], [10.288, 0.979, 16.806], [0.096, 5.421, 17.995], [3.583, 4.714, 14.019], [9.208, 8.184, 16.093], [4.747, 3.485, 17.615], [10.14, 5.284, 13.727], [6.956, 3.678, 19.83], [3.548, 7.915, 13.054], [3.791, 5.4, 17.625], [0.613, 8.868, 19.745], [0.231, 6.754, 15.691], [1.953, 3.526, 21.956], [2.052, 2.182, 20.076]]}, "structure_after_r2SCAN": {"cell_angstrom": [10.5, 10.5, 31.0], "elements": "Si O O O O Si O Si O O O O O O O O Si O O O O Si Si O Si Si Si Si O O O O O O O O O Si O O O Si Si O O O Si O Si Si Si Si O O Si O O O O O O O Si Si O O Si Si O Si O O O O O O O Hf O O O O O O Hf Hf Hf Hf Hf Hf Hf O O Hf Hf Hf Hf Hf Hf Hf Hf Hf Hf O O O O O Hf O O O Hf O O Hf O O O O O O O O O O O O O Hf O O Hf O O O O O Hf O O O O O Tb O O Tb O O O Tb O Tb O O Tb Tb O O O O Tb Tb Tb O O O Tb Tb O O O Tb", "tags": "000001100110010111111111100010001000000110111110011101001001010011111110221112121112121112222121111112212212211121221112221222122211222211122112111111111111111111111111111111", "positions_angstrom": [[9.438, 1.567, 7.53], [3.667, 6.087, 7.69], [10.252, 8.343, 5.91], [7.912, 2.169, 7.683], [0.241, 3.894, 8.811], [0.562, 6.789, 13.98], [1.731, 1.554, 14.703], [0.986, 3.529, 7.438], [6.335, 0.138, 7.445], [6.221, 5.299, 12.091], [7.881, 1.204, 10.989], [3.45, 8.221, 9.213], [4.907, 9.695, 5.553], [1.402, 2.226, 10.75], [9.073, 8.654, 8.409], [2.17, 3.806, 12.799], [0.512, 9.012, 11.879], [7.319, 9.573, 12.912], [0.71, 4.917, 10.931], [3.835, 6.235, 11.852], [2.653, 4.288, 15.728], [5.334, 6.317, 11.268], [6.448, 9.876, 14.284], [2.043, 9.263, 12.192], [9.96, 4.844, 9.857], [6.342, 1.71, 7.8], [2.511, 9.424, 8.623], [1.383, 8.343, 6.113], [2.16, 6.707, 13.799], [2.467, 2.821, 7.56], [5.47, 8.047, 7.493], [5.261, 2.635, 6.984], [5.333, 1.506, 11.89], [9.355, 0.16, 6.749], [1.267, 4.969, 6.764], [10.402, 2.577, 6.674], [9.43, 6.233, 9.15], [3.481, 10.419, 5.964], [10.253, 1.352, 8.924], [1.819, 10.371, 9.69], [5.389, 6.454, 9.648], [2.72, 5.62, 6.443], [0.62, 0.516, 15.175], [8.69, 4.337, 10.663], [5.846, 1.831, 9.335], [5.706, 7.847, 11.859], [1.058, 3.517, 11.686], [7.583, 8.795, 6.164], [6.082, 9.27, 6.629], [6.344, 1.069, 10.658], [6.884, 8.885, 11.442], [9.318, 7.746, 9.702], [2.229, 6.995, 5.679], [10.42, 10.551, 11.425], [9.071, 9.065, 6.82], [2.196, 9.582, 5.394], [10.26, 3.016, 12.556], [1.453, 8.596, 7.719], [3.56, 4.339, 5.776], [8.086, 8.048, 10.768], [3.37, 10.364, 7.605], [0.147, 8.124, 10.556], [4.518, 7.212, 8.502], [3.714, 2.834, 6.463], [6.176, 0.941, 14.34], [7.179, 2.917, 13.071], [9.279, 2.663, 16.38], [5.793, 2.176, 13.293], [9.027, 2.766, 14.809], [0.681, 0.907, 10.17], [6.12, 9.936, 10.502], [3.457, 1.497, 5.534], [0.22, 10.446, 23.234], [3.724, 2.672, 23.442], [7.509, 6.974, 20.061], [2.268, 1.435, 17.79], [3.709, 4.125, 19.431], [7.223, 1.2, 24.822], [10.215, 3.932, 16.692], [7.218, 10.446, 23.235], [4.196, 1.612, 20.169], [3.925, 6.651, 19.518], [0.293, 4.189, 19.464], [5.47, 7.607, 25.253], [7.043, 5.301, 21.123], [3.722, 1.198, 24.821], [0.721, 10.658, 17.916], [7.377, 10.555, 21.119], [2.123, 7.792, 19.78], [1.971, 9.037, 23.718], [8.971, 3.79, 23.738], [8.969, 5.164, 25.207], [1.972, 2.35, 25.258], [8.966, 8.238, 19.27], [5.471, 9.037, 23.718], [0.222, 10.612, 21.129], [3.797, 5.283, 21.113], [5.392, 2.836, 18.994], [6.115, 7.498, 15.781], [5.546, 7.908, 19.798], [3.61, 10.502, 21.121], [7.22, 6.456, 24.832], [3.72, 6.457, 24.832], [5.528, 9.503, 21.512], [8.97, 7.606, 25.253], [5.469, 10.411, 25.185], [5.259, 1.337, 17.547], [1.969, 5.164, 25.207], [5.472, 3.789, 23.739], [10.397, 6.852, 19.911], [7.749, 6.991, 14.947], [1.936, 9.176, 21.6], [0.22, 6.456, 24.831], [4.673, 6.306, 15.272], [3.719, 5.197, 23.253], [0.222, 1.2, 24.821], [0.066, 1.369, 19.406], [8.997, 1.286, 21.414], [5.438, 4.031, 21.631], [0.22, 5.198, 23.252], [5.47, 5.165, 25.206], [7.221, 5.198, 23.252], [2.074, 6.473, 21.27], [0.221, 2.675, 23.442], [8.974, 10.409, 25.186], [1.97, 7.606, 25.251], [1.092, 9.748, 16.084], [3.721, 7.92, 23.436], [0.22, 7.92, 23.434], [8.971, 9.036, 23.718], [5.435, 6.599, 21.396], [8.951, 4.387, 21.509], [1.973, 3.789, 23.738], [8.972, 2.349, 25.26], [7.22, 7.92, 23.435], [7.223, 2.674, 23.444], [1.927, 6.851, 18.003], [5.656, 7.443, 17.729], [0.376, 5.285, 21.134], [5.474, 2.349, 25.26], [1.972, 10.411, 25.186], [1.898, 1.165, 21.296], [8.992, 9.224, 21.366], [3.716, 10.445, 23.233], [3.718, 2.277, 16.173], [5.155, 8.919, 14.427], [3.715, 9.152, 19.616], [7.142, 10.853, 17.666], [7.118, 9.382, 19.382], [4.66, 2.929, 14.118], [8.196, 2.335, 17.507], [8.269, 4.745, 12.701], [9.226, 9.792, 17.763], [8.846, 2.823, 19.76], [10.416, 8.119, 13.172], [9.9, 10.478, 14.285], [8.886, 1.377, 12.866], [0.77, 3.687, 14.604], [7.188, 9.534, 15.704], [6.966, 1.467, 19.738], [8.936, 7.239, 17.588], [10.317, 1.355, 16.436], [0.069, 5.836, 17.664], [3.792, 4.916, 13.738], [9.319, 8.524, 15.728], [4.916, 3.807, 17.269], [10.258, 5.466, 13.557], [6.974, 4.143, 19.498], [3.58, 8.124, 12.973], [3.83, 5.684, 17.365], [0.628, 9.3, 19.433], [0.272, 6.92, 15.573], [1.985, 4.011, 21.605], [2.053, 2.648, 19.705]]}, "notes_on_the_results": {"known_limit": "Where our DFT code holds a lanthanide's 4f shell in the core, it uses pslibrary's PAW files with an added f projector. That projector was set by agreement with VASP, so a repeat in VASP isn't wholly independent. "}, "run_times": ["melt and quench of 2 cells with the learned potential PET-MAD, 64 runs (174 atoms): 2,714 to 5,619 s each on 4 vCPUs (AMD EPYC, Intel Xeon).", "r²SCAN relaxation in our DFT code, 128 runs (174 atoms): 144 to 793 s each on 16 vCPUs (AMD EPYC, Intel Xeon).", "HSE06 single point in our DFT code, 4 runs (174 atoms): 538 to 1,112 s each on 16 vCPUs (AMD EPYC, Intel Xeon)."]}